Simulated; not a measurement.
{"formula": "LaMgCu10", "space_group": "Pmmm", "property": "plasma frequency and Fermi velocity", "method": {"name": "r²SCAN", "program": "The DFT code and BoltzTraP2 26.3.1", "known_error": "In our tests on 28 metals, its plasma frequencies missed the measured ones by 13% in the median and were mostly too high, most of all in the magnets Fe and FeSn, at 1.7 and 2.6 times the measured."}, "notes": ["BoltzTraP2 interpolated the bands from 1368 irreducible k-points. The sums over the Fermi surface are at 300 K, without spin–orbit coupling. The plasma frequency is Drude's, unscreened. All electrons are taken to have one mean free path λ, which isn't calculated. Correlations that make electrons heavier are left out."], "structure": {"cell": {"a": 4.076, "b": 4.967, "c": 8.606}, "sites": [["La", "1a", 0, 0, 0], ["Mg", "1g", 0, 0.5, 0.5], ["Cu", "1d", 0.5, 0, 0.5], ["Cu", "1f", 0.5, 0.5, 0], ["Cu", "2q", 0, 0, 0.3466], ["Cu", "2r", 0, 0.5, 0.188], ["Cu", "4v", 0.5, 0.2521, 0.2573]], "relaxed_in": "r²SCAN", "starting_structure": "a calculated one from the Alexandria database"}, "values": {"plasma_frequency_eV": 4.61, "rms_fermi_velocity_1e5_m_per_s": 5.53, "resistivity_times_mean_free_path_1e-16_ohm_m2": 13.7, "lowest_plasma_frequency_eV": 3.93, "highest_plasma_frequency_eV": 5.68, "resistivity_times_mean_free_path_along_best_axis_1e-16_ohm_m2": 9.79, "resistivity_times_mean_free_path_along_worst_axis_1e-16_ohm_m2": 17.6}, "ground_state": {"method": "r²SCAN", "program": "dft", "energy_above_hull_meV_per_atom": 37, "magnetic_order": "none"}, "notes_on_the_results": {"notes": ["The plasma frequency is 5.68 eV along a, 4.00 along c and 3.93 along b, with a root mean square of 4.61. On their own k-mesh, these sums have 0.39 states per eV and atom at the Fermi level.", "The resistivity times λ is 9.79 × 10⁻¹⁶ Ω m² along a, 16.7 along c and 17.6 along b, with a harmonic mean of 13.7."]}, "run_times": {"this_property": ["r²SCAN single point with band energies, 8 runs (12 atoms, 252 k-points): from 11 s (bands at 90 k-points) to 24 s (bands at 684 k-points) on 16 vCPUs (AMD EPYC), summing to 2.7 min.", "BoltzTraP2, band interpolation and Boltzmann transport, 4 runs (12 atoms): from 5 s (7 bands, 90 irreducible k-points) to 13 s (8 bands, 1,368 irreducible k-points) on 4 vCPUs (Intel Xeon), summing to 31 s.", "Together these used 45 vCPU-minutes."]}}